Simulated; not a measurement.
{"formula": "CaPdCu4", "space_group": "P-6m2", "property": "Bader charges", "method": {"name": "r²SCAN, with Bader's analysis of the density", "program": "our DFT code", "known_error": "In our tests on over 100 crystals, our DFT code's and VASP's mean charges of an element differed by 0.01 e in the median, and by about 0.3 e at most, in perchlorates, where our DFT code's match a calculation with all the electrons."}, "notes": ["A Bader charge is not an oxidation state: in a salt it's usually smaller, and in an alloy it also counts how the atoms share the space.", "Our own script averages the atoms' charges, and gives any maximum of the density on a bond between two like atoms of a non-metal or metalloid to those atoms.", "Electrons between the atoms, as in an electride, count as an atom's unless the density has a maximum there."], "values": {"mean_charges_e": {"Ca": 1.41, "Pd": -0.72, "Cu": -0.17}, "mean_basin_volumes_Å3": {"Ca": 13.2, "Pd": 19.1, "Cu": 14.9}}, "structure": {"cell": {"a": 5.067, "c": 4.134}, "sites": [["Ca", "1a", 0, 0, 0], ["Pd", "1c", "1/3", "2/3", 0], ["Cu", "1e", "2/3", "1/3", 0], ["Cu", "3k", 0.5038, 0.4962, 0.5]], "relaxed_in": "r²SCAN", "starting_structure": "a calculated one, made by putting other elements into a structure from the Materials Project or the Crystallography Open Database and relaxing it with the learned potential PET-OMat"}, "ground_state": {"method": "r²SCAN", "program": "our DFT code", "energy_above_hull_meV_per_atom": 0, "magnetic_order": "none"}, "run_times": {"this_property": ["Our DFT code, r²SCAN single point with Bader charges (6 atoms, 1,200 k-points): 29 s on 4 vCPUs (AMD EPYC)."]}}